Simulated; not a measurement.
{"formula": "PtC10N2H8Cl4", "space_group": "P-1", "property": "band gap under pressure", "method": {"name": "r²SCAN+rVV10, from cells of slightly less and more volume with the shape and atoms relaxed, at 0 K", "program": "dft", "known_error": "In our tests of r²SCAN on nine mostly stiff crystals without moments, the gap's dE/d ln V was on average 1.0 eV from the measured one and its dE/dP 7 meV per GPa, though a soft crystal's error per GPa can be many times that."}, "notes": ["Its molecules, chains or layers are only weakly bound to one another, so the modulus, and any slope per GPa, is rough.", "The slopes leave out spin–orbit coupling, which can change them.", "The remaining notes are on the crystal's structure and ground state.", "In a crystal of molecules, the gap in r²SCAN+rVV10 was typically 35 to 45% narrower than by G₀W₀ in our tests.", "With spin–orbit coupling a gap in r²SCAN+rVV10 is usually too narrow, so it needn't be nearer the real one than the gap without."], "caution": "Some of these results are doubtful; see the notes after them.", "values": {"gap_slope_with_pressure_meV_per_GPa": -27.8, "gap_slope_with_log_volume_eV": 0.38, "least_direct_gap_slope_with_log_volume_eV": 0.02, "hydrostatic_bulk_modulus_GPa": 13.6}, "structure": {"cell": {"a": 5.481, "b": 7.067, "c": 8.561, "alpha": 70.69, "beta": 80.04, "gamma": 86.75}, "sites": [["N", "2i", 0.2554, 0.8768, 0.8645], ["H", "2i", 0.0518, 0.9521, 0.67], ["H", "2i", 0.2107, 0.3774, 0.1119], ["H", "2i", 0.283, 0.3884, 0.3902], ["H", "2i", 0.4797, 0.7885, 0.0476], ["Pt", "1a", 0, 0, 0], ["C", "2i", 0.2157, 0.8759, 0.7144], ["C", "2i", 0.3712, 0.306, 0.1652], ["C", "2i", 0.3765, 0.7784, 0.6228], ["C", "2i", 0.4108, 0.3129, 0.3189], ["C", "2i", 0.458, 0.787, 0.9248], ["Cl", "2i", 0.0807, 0.3128, 0.8025], ["Cl", "2i", 0.2974, 0.7676, 0.4397]], "relaxed_in": "r²SCAN+rVV10", "starting_structure": "a measured one from the Crystallography Open Database"}, "ground_state": {"method": "r²SCAN+rVV10", "program": "dft", "energy_above_hull_meV_per_atom": 278, "band_gap_eV": 2.46, "band_gap_with_spin_orbit_eV": 2.29, "magnetic_order": "none"}, "notes_on_the_results": {"notes": ["With 2% less and more volume (steps of 0.02 in ln V), and the shape and atoms relaxed, the pressure changes by +0.30 and −0.25 GPa, which is a bulk modulus of 13.6 GPa. Each 1% of volume changes a by 0.22%, b by 0.28% and c by 0.40%, and the angles too.", "The r²SCAN+rVV10 gap changes by −8 meV when squeezed and by +7 meV when stretched, so dE/d ln V is 0.38 eV and dE/dP is −27.8 meV per GPa.", "The least direct gap changes by −1 meV when squeezed and by 0 meV when stretched, so its dE/d ln V is 0.02 eV and its dE/dP is −1.3 meV per GPa.", "A slope of under 1 eV in the volume is within the method's error, so even its sign is unsure."]}, "run_times": {"this_property": ["r²SCAN+rVV10 relaxation in a fixed cell, 11 runs (25 atoms, 144 k-points): from 15 s (1 step) to 77 s (6 steps) on 16 vCPUs (Intel Xeon), summing to 8.0 min.", "r²SCAN+rVV10 single point with band energies, 3 runs (25 atoms, 36 k-points, bands at 75 k-points): 6 to 15 s each on 16 vCPUs, summing to 30 s.", "Together these used 2.3 vCPU-hours."]}}